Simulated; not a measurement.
{"material": "amorphous SiO₂/largely crystalline HfO₂ with an oxide layer of 75% Sc and 25% Sm", "family": "dipole layers between amorphous silica and largely crystalline hafnia", "design": {"dopant": "Sm", "codopant": "Sc", "share": 75}, "added_cations_1e14_per_cm2": {"Sc": 5.44, "Sm": 1.81}, "method": "Learned potentials made this structure. NEP89 quenched the two films, and PET-MAD relaxed them, and then, with every mass set to 25 u, melted the middle of the stack at 5000 K, held it at 3200 K for 4.5 ps, cooled it to 1400 K in 9 ps and then to 100 K, and relaxed it. r²SCAN in our DFT code at 500 eV (PAW, Γ point, dipole correction) then relaxed it for up to 12 steps, towards 0.12 eV/Å. Atoms tagged 0 stayed where the potentials put them, and those tagged 2 moved as one body. The undoped stacks' and crystalline oxides' values were calculated beforehand in our DFT code, with the same PAW files. A threshold shift is the vacuum step of a blank, which is the same stack with a layer of HfO₂, less this stack's. The learned potential is poor for open 4f shells, so it melted Y in place of Sm, and only the DFT relaxation tells the two apart. There Sm is trivalent, with its 4f electrons held in the core, so their levels are left out of the gap.", "check_against_measurements": "This method missed its check: for six elements, differences between mean shifts were 0.32 V off, where 0.25 was allowed and predicting no change gives 0.44. That supports a large change's direction, and not its size. The other quantities are unchecked. Measured with Sc alone, in other stacks: −0.05 V for a whole film of its oxide, with fixed charge taken out (Adachi et al., ECS Transactions 11(4), 157, 2007). No measured shift was compared for Sm.", "limits": "There is no silicon channel, gate metal or fixed charge, and the layer was put at the interface by hand. The potentials have no explicit long-range electrostatics. PET-MAD's energies favour large dipoles more than r²SCAN's do, so it probably exaggerates differences between layers. The slab's free faces can set its gap. The melt's height is fixed by an assumed volume for each oxide, which the added thickness mostly repeats.", "note": "This is one small glass. Its step scatters from glass to glass by 0.6 to 1.2 V, depending on the layer, so only the mean of many is a prediction. A state's shares are as our DFT code divides it among the atoms, and another division would give other shares.", "caution": "Some of these results are doubtful; see the notes after them.", "zero_of_the_shifts": "The blank only adds HfO₂ to HfO₂, which should shift nothing, yet its vacuum step lies 0.26 ± 0.05 V from that of the stack with no layer, for an unknown cause. So the zero of these shifts is unsure by about that much, and those from the blank were mostly more negative than the measured ones. This layer's mean shift is negative from the blank and positive from the stack with no layer, so the calculation doesn't show which way it moves a threshold.", "threshold_shift_of_all_cells_V": {"mean": -0.193, "standard_error": 0.064, "cells": 128, "mean_from_the_stack_with_no_layer": 0.072}, "r2SCAN": {"vacuum_step_hafnia_less_silica_eV": -1.979, "slab_gap_eV": 3.708, "highest_filled_state_shares": {"O": 0.94, "Si": 0.0, "Hf": 0.01, "Sc": 0.05, "Sm": 0.0}, "lowest_empty_state_shares": {"O": 0.39, "Si": 0.0, "Hf": 0.61, "Sc": 0.0, "Sm": 0.0}, "threshold_shift_V": 0.189, "largest_force_left_eV_per_angstrom": 0.088, "dopants": {"Sc": {"effective_coordination_number": 4.53, "oxygen_bond_angstrom": 2.063, "share_of_its_oxygens_on_Si": 0.43, "share_of_its_oxygens_on_Hf": 0.52}, "Sm": {"effective_coordination_number": 5.6, "oxygen_bond_angstrom": 2.313, "share_of_its_oxygens_on_Si": 0.36, "share_of_its_oxygens_on_Hf": 0.73}}, "Si_O_Si_bridges": 40, "oxygens_on_one_Si": 16, "O_O_bonds": 0}, "structure_from_the_learned_potentials": {"cell_angstrom": [10.5, 10.5, 29.0], "elements": "O O Si O Si O Si O O O O Si O Si O O Si O O O O O O Si O O O O Si O O O Si Si Si O O Si O O Si O Si O O Si Si O O Si O Si Si O Si Si O O O O O O O O O O O Si O O Si Si Hf O O Hf O Hf Hf O O O O O O Hf O Hf O O O O O Hf Hf O Hf Hf O O Hf Hf O O Hf Hf Hf O O Hf O Hf O O O O O O Hf Hf O O O Hf O Hf O O O O O O O O O O O O Hf O O O Hf Hf O O Sc O O Sc Sm O Sc O Sc O O Sc O Sc O O Sm O", "tags": "11100011000100101010111111001111011110100100110001010000101110011011010122222211221222221121222212211121121121211122221212121121112111112112112111111111111111111111", "positions_angstrom": [[5.508, 2.499, 11.992], [4.104, 6.771, 8.917], [2.091, 6.453, 10.943], [10.055, 2.446, 9.044], [4.059, 4.326, 6.094], [10.076, 6.903, 7.886], [4.131, 8.046, 9.955], [0.187, 2.984, 11.343], [9.13, 8.247, 6.008], [6.52, 6.773, 7.849], [8.006, 0.011, 5.94], [4.2, 3.064, 12.714], [5.602, 4.932, 6.028], [1.937, 6.441, 5.786], [1.206, 7.324, 9.857], [5.473, 0.71, 6.677], [8.496, 6.349, 10.63], [7.048, 4.171, 8.081], [3.775, 9.918, 14.081], [9.766, 10.467, 7.792], [8.576, 0.66, 10.294], [3.862, 2.106, 14.045], [4.972, 0.95, 9.86], [3.452, 0.586, 9.443], [5.054, 4.279, 9.69], [1.374, 6.055, 12.321], [3.003, 5.303, 5.248], [2.064, 6.485, 7.412], [4.63, 0.68, 14.535], [6.634, 5.285, 14.64], [2.589, 5.121, 10.116], [5.726, 8.273, 10.1], [3.913, 1.186, 6.521], [1.007, 5.693, 13.878], [6.681, 4.324, 9.671], [6.188, 0.68, 14.169], [3.36, 7.452, 11.272], [9.46, 9.825, 6.302], [7.015, 5.637, 10.512], [7.665, 1.368, 8.134], [1.809, 9.397, 6.044], [1.25, 7.045, 14.789], [6.841, 5.403, 7.026], [6.835, 9.361, 8.053], [1.658, 4.3, 14.436], [9.56, 3.45, 10.253], [6.793, 7.977, 8.908], [0.389, 10.054, 5.519], [3.007, 0.001, 5.811], [1.53, 2.007, 11.56], [3.948, 2.685, 5.802], [3.812, 5.16, 9.038], [1.074, 7.456, 8.247], [0.328, 6.162, 5.482], [9.141, 1.09, 8.809], [9.542, 6.713, 6.36], [10.037, 9.987, 14.511], [3.537, 4.511, 7.575], [2.172, 1.102, 10.353], [2.764, 2.985, 11.955], [9.515, 5.079, 10.138], [3.166, 1.264, 7.966], [1.465, 8.93, 7.607], [7.776, 3.204, 10.352], [8.229, 7.623, 9.626], [2.218, 7.992, 5.282], [8.83, 4.034, 16.558], [5.038, 5.093, 14.751], [8.254, 5.712, 6.246], [3.436, 9.423, 9.456], [6.946, 0.243, 7.183], [0.205, 0.94, 14.135], [9.897, 8.788, 23.314], [2.894, 2.291, 21.745], [8.142, 4.695, 23.741], [8.146, 0.881, 22.226], [9.892, 2.293, 21.742], [4.644, 0.881, 22.229], [4.776, 0.066, 17.886], [8.17, 1.068, 20.106], [2.894, 7.539, 21.729], [1.145, 9.933, 23.746], [8.308, 8.813, 19.784], [8.148, 9.937, 23.747], [9.896, 5.011, 21.926], [6.396, 8.79, 23.318], [6.394, 10.266, 21.937], [1.147, 6.126, 22.209], [7.686, 9.7, 16.418], [0.941, 3.57, 19.666], [4.642, 9.936, 23.752], [9.905, 8.891, 17.832], [9.9, 7.539, 21.726], [2.896, 3.544, 23.327], [6.395, 3.547, 23.322], [8.143, 2.251, 23.698], [2.778, 2.385, 19.607], [9.894, 3.545, 23.324], [9.897, 10.265, 21.93], [6.684, 6.686, 17.789], [2.816, 2.659, 15.984], [10.246, 3.564, 15.3], [4.647, 2.249, 23.702], [8.502, 3.567, 19.389], [6.578, 7.629, 19.649], [1.146, 0.88, 22.224], [9.909, 2.227, 19.664], [1.035, 8.837, 19.729], [1.145, 7.49, 23.685], [9.915, 7.59, 19.524], [1.146, 4.689, 23.742], [1.336, 5.078, 18.393], [2.534, 1.472, 17.8], [6.124, 9.361, 18.852], [6.395, 5.012, 21.921], [8.148, 7.497, 23.68], [6.391, 2.292, 21.742], [2.897, 5.009, 21.928], [2.805, 7.762, 19.622], [8.146, 6.13, 22.207], [2.666, 6.633, 17.937], [4.647, 4.693, 23.743], [8.145, 6.283, 20.023], [2.895, 8.788, 23.317], [1.205, 1.039, 20.086], [8.105, 10.276, 18.341], [1.141, 2.246, 23.699], [4.671, 6.749, 19.907], [10.01, 6.025, 18.169], [9.909, 0.94, 18.097], [6.397, 7.542, 21.728], [3.239, 9.549, 18.823], [1.219, 6.35, 20.113], [6.576, 1.18, 17.997], [9.923, 5.207, 14.084], [1.615, 9.295, 16.512], [4.649, 7.496, 23.68], [1.203, 3.79, 16.835], [8.079, 5.02, 18.09], [2.895, 10.264, 21.933], [3.25, 4.083, 18.675], [4.598, 1.448, 19.854], [4.646, 6.128, 22.208], [1.163, 10.213, 18.217], [1.186, 1.665, 15.255], [6.229, 4.162, 18.487], [7.812, 10.147, 14.493], [1.02, 0.98, 12.728], [4.591, 6.528, 15.45], [6.605, 7.949, 16.052], [4.663, 5.475, 17.738], [8.796, 6.794, 12.111], [6.648, 1.397, 10.724], [4.897, 9.0, 16.582], [8.136, 6.448, 13.952], [8.736, 7.198, 15.706], [4.307, 1.097, 16.125], [6.565, 2.457, 19.52], [4.373, 4.075, 15.922], [10.323, 8.341, 15.85], [4.414, 4.574, 13.332], [9.456, 1.998, 14.234], [3.189, 8.307, 15.333], [7.073, 8.355, 14.15]]}, "structure_after_r2SCAN": {"cell_angstrom": [10.5, 10.5, 29.0], "elements": "O O Si O Si O Si O O O O Si O Si O O Si O O O O O O Si O O O O Si O O O Si Si Si O O Si O O Si O Si O O Si Si O O Si O Si Si O Si Si O O O O O O O O O O O Si O O Si Si Hf O O Hf O Hf Hf O O O O O O Hf O Hf O O O O O Hf Hf O Hf Hf O O Hf Hf O O Hf Hf Hf O O Hf O Hf O O O O O O Hf Hf O O O Hf O Hf O O O O O O O O O O O O Hf O O O Hf Hf O O Sc O O Sc Sm O Sc O Sc O O Sc O Sc O O Sm O", "tags": "11100011000100101010111111001111011110100100110001010000101110011011010122222211221222221121222212211121121121211122221212121121112111112112112111111111111111111111", "positions_angstrom": [[5.666, 2.616, 11.788], [4.115, 6.792, 8.89], [2.133, 6.447, 10.894], [10.055, 2.446, 9.044], [4.059, 4.326, 6.094], [10.076, 6.903, 7.886], [4.152, 8.055, 9.935], [0.288, 3.04, 11.296], [9.13, 8.247, 6.008], [6.52, 6.773, 7.849], [8.006, 0.011, 5.94], [4.379, 3.158, 12.55], [5.602, 4.932, 6.028], [1.937, 6.441, 5.786], [1.218, 7.327, 9.854], [5.473, 0.71, 6.677], [8.579, 6.352, 10.56], [7.048, 4.171, 8.081], [4.243, 10.011, 13.836], [9.766, 10.467, 7.792], [8.62, 0.626, 10.286], [4.203, 2.164, 13.886], [5.035, 0.895, 9.822], [3.507, 0.579, 9.418], [5.092, 4.339, 9.692], [1.473, 5.993, 12.269], [3.003, 5.303, 5.248], [2.064, 6.485, 7.412], [5.085, 0.776, 14.311], [7.018, 5.146, 14.334], [2.606, 5.123, 10.061], [5.744, 8.264, 10.115], [3.913, 1.186, 6.521], [1.284, 5.62, 13.834], [6.726, 4.324, 9.688], [6.629, 0.772, 13.87], [3.392, 7.449, 11.252], [9.46, 9.825, 6.302], [7.099, 5.631, 10.532], [7.665, 1.368, 8.134], [1.809, 9.397, 6.044], [1.586, 6.97, 14.715], [6.841, 5.403, 7.026], [6.835, 9.361, 8.053], [1.99, 4.248, 14.368], [9.612, 3.475, 10.223], [6.793, 7.977, 8.908], [0.389, 10.054, 5.519], [3.007, 0.001, 5.811], [1.662, 2.099, 11.484], [3.948, 2.685, 5.802], [3.846, 5.178, 9.016], [1.074, 7.456, 8.247], [0.328, 6.162, 5.482], [9.141, 1.09, 8.809], [9.542, 6.713, 6.36], [10.495, 9.879, 14.39], [3.537, 4.511, 7.575], [2.256, 1.164, 10.3], [2.907, 3.068, 11.877], [9.576, 5.089, 10.031], [3.166, 1.264, 7.966], [1.465, 8.93, 7.607], [7.859, 3.209, 10.33], [8.24, 7.641, 9.606], [2.218, 7.992, 5.282], [9.245, 3.964, 16.504], [5.426, 5.087, 14.515], [8.254, 5.712, 6.246], [3.448, 9.423, 9.44], [6.946, 0.243, 7.183], [0.588, 0.869, 14.098], [10.473, 8.78, 23.17], [3.469, 2.283, 21.601], [8.718, 4.687, 23.596], [8.721, 0.873, 22.081], [10.467, 2.285, 21.598], [5.22, 0.873, 22.084], [5.302, 0.08, 17.692], [8.74, 1.068, 19.957], [3.469, 7.531, 21.584], [1.721, 9.925, 23.602], [8.843, 8.824, 19.669], [8.724, 9.929, 23.602], [10.471, 5.004, 21.782], [6.971, 8.782, 23.174], [6.969, 10.258, 21.792], [1.722, 6.119, 22.064], [8.226, 9.792, 16.257], [1.519, 3.572, 19.582], [5.217, 9.929, 23.607], [10.386, 8.89, 17.717], [10.476, 7.531, 21.582], [3.471, 3.536, 23.182], [6.97, 3.54, 23.177], [8.718, 2.243, 23.553], [3.328, 2.36, 19.455], [10.469, 3.538, 23.18], [10.472, 10.258, 21.786], [7.242, 6.717, 17.672], [3.242, 2.658, 15.852], [10.618, 3.461, 15.252], [5.222, 2.241, 23.558], [9.069, 3.582, 19.288], [7.124, 7.653, 19.509], [1.721, 0.872, 22.08], [10.474, 2.24, 19.521], [1.581, 8.823, 19.57], [1.721, 7.483, 23.54], [10.455, 7.592, 19.388], [1.721, 4.681, 23.598], [1.861, 5.055, 18.264], [3.069, 1.425, 17.651], [6.671, 9.354, 18.644], [6.971, 5.005, 21.776], [8.724, 7.489, 23.535], [6.966, 2.284, 21.597], [3.472, 5.002, 21.784], [3.35, 7.755, 19.473], [8.721, 6.122, 22.062], [3.165, 6.628, 17.801], [5.222, 4.686, 23.598], [8.698, 6.296, 19.895], [3.47, 8.78, 23.172], [1.761, 1.028, 19.94], [8.651, 10.292, 18.215], [1.716, 2.238, 23.554], [5.218, 6.769, 19.775], [10.554, 6.028, 18.029], [10.462, 0.954, 17.948], [6.973, 7.534, 21.583], [3.783, 9.533, 18.652], [1.774, 6.339, 19.974], [7.108, 1.193, 17.855], [10.22, 5.113, 14.071], [2.067, 9.268, 16.356], [5.224, 7.488, 23.535], [1.594, 3.714, 16.758], [8.607, 5.04, 18.003], [3.471, 10.256, 21.788], [3.752, 4.01, 18.418], [5.152, 1.445, 19.714], [5.221, 6.12, 22.063], [1.698, 10.198, 18.057], [1.607, 1.605, 15.162], [6.777, 4.168, 18.394], [8.28, 10.256, 14.317], [1.248, 1.033, 12.641], [5.097, 6.525, 15.255], [7.164, 8.069, 15.965], [5.198, 5.5, 17.522], [9.036, 6.776, 12.006], [6.722, 1.343, 10.672], [5.377, 9.038, 16.398], [8.497, 6.408, 13.854], [9.121, 7.139, 15.642], [4.824, 1.138, 15.924], [7.122, 2.455, 19.388], [4.78, 4.073, 15.696], [10.731, 8.278, 15.756], [4.638, 4.668, 13.148], [9.762, 1.824, 14.308], [3.644, 8.317, 15.06], [7.565, 8.424, 14.058]]}, "notes_on_the_results": {"known_limit": "Where our DFT code holds a lanthanide's 4f shell in the core, it uses pslibrary's PAW files with an added f projector. That projector was set by agreement with VASP, so a repeat in VASP isn't wholly independent. "}, "run_times": ["melt and quench of 2 cells with the learned potential PET-MAD, 64 runs (164 atoms): 2,531 to 5,647 s each on 4 vCPUs (AMD EPYC, Intel Xeon).", "r²SCAN relaxation in our DFT code, 128 runs (164 atoms): 131 to 772 s each on 16 vCPUs (AMD EPYC, Intel Xeon).", "HSE06 single point in our DFT code, 4 runs (164 atoms): 539 to 1,003 s each on 16 vCPUs (AMD EPYC, Intel Xeon)."]}